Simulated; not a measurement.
{"material": "Ru(0001) on BaO(110) (rock salt structure)", "family": "metal films on oxides and halides", "design": {"metal": "Ru(0001)", "substrate": "BaO(110)"}, "interface": "Ru(0001) on BaO(110) (rock salt structure)", "metal_structure": "hcp", "model": "A clean film on a clean face, at 0 K. It is strained to a common cell with at least six of its atoms to a layer, and never to a smaller one or a multiple of that, even where the two lattices match, so it usually meets the face at many different sites. The work of adhesion is the work to part them, or twice the metal's surface energy if that is less. The contact angle follows from it by the Young–Dupré equation.", "method": "r²SCAN+rVV10 with PAW at 450 eV, in the DFT code. The learned potential PET-MAD searched for the face's reconstruction and the film's placing, and DFT relaxed the lowest that it found, with the ceramic's lower half held and the film's outer layers rigid. There is no dipole correction. Each material's crystal and surface energy, and an insulator's band edges, were calculated once beforehand, and aren't among this design's timed runs.", "check_against_measurements": {"summary": "The work of adhesion was compared with published wetting, mostly read at second hand (Harding 1970, Ogino 1973, Li 1992, Gladkikh 2015, and others). Nearly all is of liquid drops, whose works were divided by 0.78, the median ratio of the liquids' measured tensions to the calculated surface energies. On 46 pairs, changes were 0.73 J/m² off, against 0.84 for predicting none, but changes of substrate alone were no better than predicting none, and Fe, Co and Ni on silica came out about 1 J/m² too low. So the least change is supported only for a change of metal. A single contact angle, fitted to all pairs, does better, at 0.60. Pairs that reacted in the laboratory were left out, though some are allowed here, such as Ti on MgO. The angle was not scored, and the height and the barrier are unchecked. Three pairs that were found later, on Y₂O₃ and BaTiO₃, were missed by 0.4 to 0.6 J/m², and leave those figures nearly as they are. Only 16 of the listed crystals were compared, so the rest are unchecked, as are films of Sb, Bi and compounds.", "properties": {"work of adhesion": {"bar": "missed, with an error in a change of 0.73 J/m² where at most 0.45 was allowed, and 73% of signs right where 80% were needed", "least_change_taken_as_resolved": "0.8 J/m²"}}, "failed": {"a work of adhesion's change between two substrates": "an error in a change of 0.68 J/m², against a bar of 0.45 and 0.60 for predicting no change"}}, "warnings": ["A barrier below about 1 eV may be no barrier at all, since r²SCAN's Fermi level stops near its own conduction edge, which lies up to 0.8 eV below HSE06's."], "caution": "Some of these results are doubtful; see the notes after them.", "work_of_adhesion_J_per_m2": 1.22, "work_to_part_J_per_m2": 1.22, "work_to_part_before_sides_relax_J_per_m2": 1.92, "work_to_part_by_PET_MAD_J_per_m2": 0.9, "given_back_as_sides_relax_J_per_m2": {"film": 0.19, "ceramic": 0.51}, "contact_angle_degrees": 129, "metal_surface_energy_J_per_m2": 3.24, "ceramic_surface_energy_mean_of_both_faces_J_per_m2": 1.03, "first_layer_above_highest_ceramic_atom_angstrom": 2.18, "first_layer_to_nearest_ceramic_atom": {"Ru–Ba": {"least_angstrom": 2.84, "mean_angstrom": 3.35, "film_atoms": 20, "film_atoms_near_the_least": 6, "near_means_within_angstrom": 0.35}, "Ru–O": {"least_angstrom": 2.05, "mean_angstrom": 3.09, "film_atoms": 20, "film_atoms_near_the_least": 5, "near_means_within_angstrom": 0.35}}, "in_the_top_angstrom_of_a_cell_of_the_bare_face": "1 Ba and 1 O", "area_angstrom2": 129.2, "film_principal_strains": [0.0235, 0.0028], "angle_as_laid_between_film_shortest_in_plane_bond_and_face_shortest_repeat_degrees": 5.8, "k_mesh": [3, 2, 1], "electron_barrier_with_HSE06_edges_eV": 0.74, "ceramic_HSE06_gap_on_its_mesh_eV": 3.27, "barrier_range_over_the_middle_atoms_eV": 1.19, "barrier_definition": "The bulk's HSE06 conduction edge, lined up on the electrostatic potential at the slab's middle atoms, less the slab's r²SCAN+rVV10 Fermi level. The range is the span of those atoms' line-ups. That span is between single sites of a thin, relaxed slab, and isn't the mean's error. In 173 test designs the innermost atoms alone moved the mean by at most about 0.25 eV.", "bulk_HSE06_and_r2SCAN_edges_seconds_on_16_CPUs": 16, "structure_relaxed_by_PET_MAD": {"cell_angstrom": [[7.803, 5.518, 0.0], [-7.803, 11.035, 0.0], [0.0, 0.0, 27.556]], "elements": ["Ba", "Ba", "Ba", "Ba", "Ba", "Ba", "O", "O", "O", "O", "O", "O", "Ba", "Ba", "Ba", "Ba", "Ba", "Ba", "O", "O", "O", "O", "O", "O", "Ba", "Ba", "Ba", "Ba", "Ba", "Ba", "O", "O", "O", "O", "O", "O", "Ba", "Ba", "Ba", "Ba", "Ba", "Ba", "O", "O", "O", "O", "O", "O", "Ba", "Ba", "Ba", "Ba", "Ba", "Ba", "O", "O", "O", "O", "O", "O", "Ru", "Ru", "Ru", "Ru", "Ru", "Ru", "Ru", "Ru", "Ru", "Ru", "Ru", "Ru", "Ru", "Ru", "Ru", "Ru", "Ru", "Ru", "Ru", "Ru", "Ru", "Ru", "Ru", "Ru", "Ru", "Ru", "Ru", "Ru", "Ru", "Ru", "Ru", "Ru", "Ru", "Ru", "Ru", "Ru", "Ru", "Ru", "Ru", "Ru", "Ru", "Ru", "Ru", "Ru", "Ru", "Ru", "Ru", "Ru", "Ru", "Ru", "Ru", "Ru", "Ru", "Ru", "Ru", "Ru", "Ru", "Ru", "Ru", "Ru", "Ru", "Ru", "Ru", "Ru", "Ru", "Ru", "Ru", "Ru", "Ru", "Ru", "Ru", "Ru", "Ru", "Ru", "Ru", "Ru", "Ru", "Ru", "Ru", "Ru"], "positions_angstrom": [[-1.952, 8.338, 5.5], [-1.952, 13.855, 5.5], [1.949, 2.82, 5.5], [1.949, 8.338, 5.5], [-5.854, 8.338, 5.5], [-1.952, 2.82, 5.5], [-1.952, 5.201, 5.7], [-1.952, 10.718, 5.7], [-5.854, 10.718, 5.7], [1.949, 5.201, 5.7], [1.949, 10.718, 5.7], [5.851, 5.201, 5.7], [-3.903, 5.526, 7.325], [-3.903, 11.044, 7.325], [-0.001, 0.008, 7.325], [-0.001, 5.526, 7.325], [-0.001, 11.044, 7.325], [3.9, 5.526, 7.325], [-3.903, 8.262, 7.235], [-3.903, 13.78, 7.235], [-0.002, 2.745, 7.235], [-0.002, 8.262, 7.235], [-0.002, 13.78, 7.235], [3.9, 8.262, 7.235], [-1.951, 8.277, 9.32], [-1.951, 13.794, 9.32], [1.951, 2.759, 9.32], [1.951, 8.277, 9.32], [-5.852, 8.277, 9.32], [-1.951, 2.759, 9.32], [-1.951, 5.518, 9.32], [-1.951, 11.036, 9.32], [-5.852, 11.036, 9.32], [1.951, 5.518, 9.32], [1.951, 11.036, 9.32], [5.852, 5.518, 9.32], [-4.135, 5.431, 11.38], [-3.695, 11.11, 11.397], [0.038, 0.054, 11.118], [-0.082, 5.442, 11.106], [0.004, 11.012, 11.863], [3.883, 5.514, 11.259], [-3.936, 8.327, 11.297], [-3.899, 13.821, 11.174], [-0.001, 2.67, 11.179], [-0.058, 8.267, 11.3], [0.059, 13.907, 11.317], [3.862, 8.197, 11.186], [-2.008, 7.822, 13.003], [-1.964, 14.113, 13.035], [1.935, 2.774, 13.026], [1.916, 7.896, 13.031], [-5.788, 8.716, 13.064], [-1.992, 2.798, 13.018], [-2.01, 5.349, 12.639], [-1.985, 11.567, 13.482], [-5.427, 11.276, 13.454], [2.25, 5.313, 13.469], [1.947, 10.453, 13.501], [5.467, 5.656, 13.46], [5.586, 17.375, 15.517], [1.609, 14.653, 15.832], [-1.008, 14.419, 15.796], [3.991, 19.656, 15.74], [2.74, 17.078, 15.509], [0.082, 16.893, 15.724], [-2.581, 16.64, 15.474], [2.388, 21.829, 15.48], [1.207, 19.378, 15.803], [-1.425, 19.13, 15.824], [-4.163, 18.896, 15.75], [0.81, 24.077, 15.783], [-0.313, 21.59, 15.742], [-3.0, 21.338, 15.73], [-5.742, 21.11, 15.518], [-0.676, 26.223, 15.744], [-1.849, 23.786, 15.839], [-4.553, 23.539, 15.754], [0.467, 12.233, 15.73], [4.4, 14.929, 15.748], [-0.998, 12.8, 17.759], [2.969, 15.642, 17.779], [0.21, 15.341, 17.839], [-2.53, 15.088, 17.759], [4.106, 18.036, 17.698], [1.411, 17.774, 17.764], [-1.382, 17.492, 17.766], [-4.079, 17.22, 17.693], [2.576, 20.326, 17.769], [-0.16, 20.032, 17.84], [-2.92, 19.751, 17.812], [-5.629, 19.493, 17.767], [1.033, 22.473, 17.761], [-1.734, 22.207, 17.826], [-4.48, 21.923, 17.762], [-7.163, 21.661, 17.753], [-0.553, 24.717, 17.835], [-3.321, 24.435, 17.826], [1.763, 13.08, 17.816], [5.677, 15.91, 17.763], [5.554, 17.443, 19.928], [1.653, 14.684, 19.928], [-1.078, 14.408, 19.928], [3.994, 19.65, 19.928], [2.823, 17.167, 19.928], [0.092, 16.892, 19.928], [-2.639, 16.616, 19.928], [2.433, 21.858, 19.928], [1.262, 19.374, 19.928], [-1.469, 19.099, 19.928], [-4.2, 18.823, 19.928], [0.872, 24.065, 19.928], [-0.298, 21.582, 19.928], [-3.029, 21.306, 19.928], [-5.76, 21.03, 19.928], [-0.688, 26.272, 19.928], [-1.859, 23.789, 19.928], [-4.59, 23.513, 19.928], [0.482, 12.201, 19.928], [4.384, 14.96, 19.928], [-0.948, 12.845, 22.056], [2.953, 15.604, 22.056], [0.222, 15.328, 22.056], [-2.509, 15.052, 22.056], [4.124, 18.087, 22.056], [1.392, 17.811, 22.056], [-1.339, 17.535, 22.056], [-4.07, 17.259, 22.056], [2.563, 20.294, 22.056], [-0.168, 20.018, 22.056], [-2.899, 19.742, 22.056], [-5.63, 19.466, 22.056], [1.002, 22.501, 22.056], [-1.729, 22.225, 22.056], [-4.46, 21.949, 22.056], [-7.191, 21.674, 22.056], [-0.558, 24.708, 22.056], [-3.289, 24.432, 22.056], [1.783, 13.121, 22.056], [5.684, 15.88, 22.056]]}, "structure_relaxed_by_DFT": {"cell_angstrom": [[7.803, 5.518, 0.0], [-7.803, 11.035, 0.0], [0.0, 0.0, 27.556]], "elements": ["Ba", "Ba", "Ba", "Ba", "Ba", "Ba", "O", "O", "O", "O", "O", "O", "Ba", "Ba", "Ba", "Ba", "Ba", "Ba", "O", "O", "O", "O", "O", "O", "Ba", "Ba", "Ba", "Ba", "Ba", "Ba", "O", "O", "O", "O", "O", "O", "Ba", "Ba", "Ba", "Ba", "Ba", "Ba", "O", "O", "O", "O", "O", "O", "Ba", "Ba", "Ba", "Ba", "Ba", "Ba", "O", "O", "O", "O", "O", "O", "Ru", "Ru", "Ru", "Ru", "Ru", "Ru", "Ru", "Ru", "Ru", "Ru", "Ru", "Ru", "Ru", "Ru", "Ru", "Ru", "Ru", "Ru", "Ru", "Ru", "Ru", "Ru", "Ru", "Ru", "Ru", "Ru", "Ru", "Ru", "Ru", "Ru", "Ru", "Ru", "Ru", "Ru", "Ru", "Ru", "Ru", "Ru", "Ru", "Ru", "Ru", "Ru", "Ru", "Ru", "Ru", "Ru", "Ru", "Ru", "Ru", "Ru", "Ru", "Ru", "Ru", "Ru", "Ru", "Ru", "Ru", "Ru", "Ru", "Ru", "Ru", "Ru", "Ru", "Ru", "Ru", "Ru", "Ru", "Ru", "Ru", "Ru", "Ru", "Ru", "Ru", "Ru", "Ru", "Ru", "Ru", "Ru", "Ru", "Ru"], "positions_angstrom": [[-1.952, 8.338, 5.5], [-1.952, 13.855, 5.5], [1.949, 2.82, 5.5], [1.949, 8.338, 5.5], [-5.854, 8.338, 5.5], [-1.952, 2.82, 5.5], [-1.952, 5.201, 5.7], [-1.952, 10.718, 5.7], [-5.854, 10.718, 5.7], [1.949, 5.201, 5.7], [1.949, 10.718, 5.7], [5.851, 5.201, 5.7], [-3.903, 5.526, 7.325], [-3.903, 11.044, 7.325], [-0.001, 0.008, 7.325], [-0.001, 5.526, 7.325], [-0.001, 11.044, 7.325], [3.9, 5.526, 7.325], [-3.903, 8.262, 7.235], [-3.903, 13.78, 7.235], [-0.002, 2.745, 7.235], [-0.002, 8.262, 7.235], [-0.002, 13.78, 7.235], [3.9, 8.262, 7.235], [-1.951, 8.277, 9.32], [-1.951, 13.794, 9.32], [1.951, 2.759, 9.32], [1.951, 8.277, 9.32], [-5.852, 8.277, 9.32], [-1.951, 2.759, 9.32], [-1.951, 5.518, 9.32], [-1.951, 11.036, 9.32], [-5.852, 11.036, 9.32], [1.951, 5.518, 9.32], [1.951, 11.036, 9.32], [5.852, 5.518, 9.32], [-4.114, 5.438, 11.361], [-3.702, 11.106, 11.384], [0.036, 0.047, 11.15], [-0.049, 5.441, 11.102], [0.021, 11.021, 11.69], [3.894, 5.509, 11.252], [-3.927, 8.328, 11.255], [-3.892, 13.806, 11.167], [0.01, 2.667, 11.13], [-0.02, 8.293, 11.246], [0.048, 13.866, 11.272], [3.868, 8.2, 11.165], [-1.973, 7.826, 12.954], [-1.97, 14.073, 13.036], [1.955, 2.786, 13.01], [1.939, 7.904, 13.025], [-5.78, 8.73, 13.032], [-1.987, 2.784, 12.978], [-1.988, 5.335, 12.616], [-1.911, 11.503, 13.483], [-5.498, 11.276, 13.416], [2.237, 5.326, 13.442], [1.88, 10.482, 13.51], [5.545, 5.644, 13.427], [5.549, 17.373, 15.538], [1.602, 14.665, 15.809], [-1.017, 14.415, 15.773], [3.977, 19.659, 15.718], [2.757, 17.085, 15.519], [0.074, 16.895, 15.71], [-2.614, 16.644, 15.468], [2.407, 21.838, 15.487], [1.195, 19.39, 15.787], [-1.435, 19.122, 15.792], [-4.164, 18.883, 15.732], [0.792, 24.076, 15.766], [-0.32, 21.595, 15.718], [-3.028, 21.332, 15.708], [-5.749, 21.106, 15.524], [-0.703, 26.234, 15.738], [-1.867, 23.786, 15.813], [-4.559, 23.521, 15.74], [0.458, 12.214, 15.723], [4.378, 14.925, 15.735], [-0.998, 12.804, 17.731], [2.956, 15.618, 17.774], [0.19, 15.331, 17.803], [-2.553, 15.058, 17.749], [4.093, 18.054, 17.705], [1.394, 17.774, 17.735], [-1.384, 17.49, 17.735], [-4.089, 17.231, 17.71], [2.568, 20.302, 17.758], [-0.183, 20.026, 17.798], [-2.938, 19.733, 17.776], [-5.635, 19.472, 17.75], [1.01, 22.471, 17.746], [-1.742, 22.197, 17.782], [-4.488, 21.924, 17.748], [-7.186, 21.654, 17.754], [-0.562, 24.716, 17.786], [-3.337, 24.434, 17.779], [1.754, 13.076, 17.77], [5.655, 15.884, 17.758], [5.542, 17.436, 19.86], [1.641, 14.677, 19.86], [-1.09, 14.401, 19.86], [3.982, 19.643, 19.86], [2.811, 17.16, 19.86], [0.08, 16.884, 19.86], [-2.651, 16.608, 19.86], [2.421, 21.85, 19.86], [1.251, 19.367, 19.86], [-1.48, 19.092, 19.86], [-4.212, 18.816, 19.86], [0.86, 24.058, 19.86], [-0.31, 21.574, 19.86], [-3.041, 21.299, 19.86], [-5.772, 21.023, 19.86], [-0.7, 26.265, 19.86], [-1.871, 23.782, 19.86], [-4.602, 23.506, 19.86], [0.47, 12.194, 19.86], [4.372, 14.953, 19.86], [-0.96, 12.838, 21.987], [2.941, 15.597, 21.987], [0.21, 15.321, 21.987], [-2.521, 15.045, 21.987], [4.112, 18.08, 21.987], [1.381, 17.804, 21.987], [-1.35, 17.528, 21.987], [-4.082, 17.252, 21.987], [2.551, 20.287, 21.987], [-0.18, 20.011, 21.987], [-2.911, 19.735, 21.987], [-5.642, 19.459, 21.987], [0.99, 22.494, 21.987], [-1.741, 22.218, 21.987], [-4.472, 21.942, 21.987], [-7.203, 21.666, 21.987], [-0.57, 24.701, 21.987], [-3.301, 24.425, 21.987], [1.771, 13.114, 21.987], [5.672, 15.873, 21.987]]}, "notes_on_the_results": {"warnings": ["The ceramic's top, from which the height is taken, is at its highest O, and 0.37 Å above the bare face's. Of the atoms in its outer 1 Å, 5 of 6 O have risen by 0.47 to 0.57 Å, 1 of 6 O has sunk by 0.31 Å and 5 of 6 Ba have sunk by 0.10 to 0.17 Å. The rest have kept their heights within 0.1 Å."]}, "run_times": ["search of a film's placings with PET-MAD (140 atoms): 150 s on 16 vCPUs (AMD EPYC).", "r²SCAN+rVV10 relaxation of a slab, 5 runs (60 to 140 atoms): 53 to 602 s each on 16 vCPUs (AMD EPYC, Intel Xeon).", "r²SCAN+rVV10 levels of a slab (140 atoms): 135 s on 16 vCPUs (AMD EPYC)."]}